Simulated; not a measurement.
{"film": "amorphous In–Ga–Zn oxide (In:Ga:Zn = 5:1:6)", "defect": "a doubly ionised oxygen vacancy", "series": "Oxygen vacancies in whole cells of amorphous In–Ga–Zn oxides, from film to film", "method": "Plane-wave PAW DFT in our DFT code, at the one k-point (¼, ¼, ¼) and at the film's own fixed lattice. r²SCAN found the structures, with the middle of a smooth cutoff at 330 eV in the searches and then at 540 eV. HSE06, DD-PBE0 and HISS are single points at those structures, at 510 eV. DD-PBE0 has 1/ε∞ = 0.256 of exact exchange, by the film's calculated ε∞, and HISS is a double range-separated hybrid. An even number of electrons was relaxed without spin, and then tested for a lower magnetic state in r²SCAN, but not in the hybrids. \"HSE06, relaxed\" has each structure converged again in HSE06. The search alone was at the k-point (½, ½, ½). A site is named by the metals about its O in the perfect film. A vacancy's site is the O's place that is left over when all O are matched to those by the least movement. The vacancy was relaxed at every O, and again with each near O halfway into it. Further starts came from a learned potential, which relaxed nine hard shakes at every O, and annealed the 16 lowest sites for 16 ps at up to 900 K. The neutral vacancy was relaxed at every O and about the lowest ionised forms, with metals drawn together, but had no anneal of its own, which may raise the level. A neutral form counts only if it keeps its electrons, though one that gives them to the conduction band may lie lower. A minimum or a hop wasn't kept if its atoms that move over 0.5 Å (16 or more, for a neutral form) form a chain across the cell, and so join their own images. A glass can relax for good when it's disturbed. So at low or limiting minima the defect was undone and the film relaxed, and any gain of over 0.05 eV was added back there, and at each minimum that is nearer to that film than to the first. That test can miss a gain, so a low site may still owe some of its depth to one. It can also find a gain that a form hadn't taken, which puts that form too high. A vacancy's O was put back in its own place and in other holes, 24 of them for the lowest sites. A minimum's chain across the cell was counted from the first film. But once the search had ended, up to two refused minima of charge +2 were tested further, if they lay over 0.05 eV under the lowest and had no chain as counted from a film that had relaxed for good. Each was kept if it stayed that low after more tests for a gain, and also after allowing for its change against plain vacancies in a cell four times as large. A gain that those tests found was also added back at any kept minimum that is nearer to its film than to every earlier one. The table's energies are r²SCAN single points at 540 eV on the search's structures. An O's lowest minimum may also be one that the search for hops came upon, and the low sites were searched hardest. The cell's lowest were relaxed again at 540 eV. A linear fit of ours, of the hybrids' energies to interatomic distances, then picked any further minima of charge +2 that a hybrid might put under the lowest, and up to three of those were converged too. One was passed over if it lay in another relaxed film, or if its own or a neighbour's undoing showed a gain in r²SCAN, or by that fit one of over half its depth in a hybrid. No value is the fit's. A formation energy has the Fermi level at the same method's conduction edge, with the atoms at rest, counts O from ½O₂ and H from ½H₂, and has Kumagai and Oba's correction for a charge's images, as the mean over the cell's converged structures at that charge. The level is the Fermi level at which the lowest forms that were found at the two charges tie, wherever they lie in the cell. It's counted from that edge, so one in the gap is negative. Lengths, charges and harmonic wavenumbers are r²SCAN's. In, Ga and Zn count as bonded to O within 2.65, 2.35 and 2.5 Å, and to H within 2.45, 2.2 and 2.25. A bond to O is broken or made if it passes that by 0.15 Å on both sides.", "film's_making": "The film is modelled by 7 cubic, periodic and stoichiometric cells of 162 atoms, with no surface and no hydrogen of their own. A learned potential cooled each from a melt, at 10 K/ps from 1,900 to 700 K, at no pressure. 1 more of this film's cells was dropped for beginning to crystallise. r²SCAN relaxed the cells to zero pressure, though a cube keeps a shear stress of about 1 GPa, and aged them: it put a vacancy (neutral, and +2) or a proton at each O, or a hydride beside each metal atom, relaxed, undid that and relaxed again, and kept any form that was over 0.04 eV lower with no O–O or metal–metal bond. A wider search can still find lower ones. A sputtered or ALD film isn't made so, and its structure may differ.", "known_errors": "In six cells of different compositions, r²SCAN's search for the ionised vacancy went on with more starts at every O, about 65% more hops and a longer anneal at 1,000 K, which lowered the lowest site in two, by 0.05 and 0.15 eV (2 and 10% of the long-range barrier). None of those cells was of lowered density. A minimum that is nearer to several relaxed films than to the first takes the greatest of their gains, which may be too much. At the search's own sites every method takes r²SCAN's gain, which the lowest has in about a third of the cells. Some of a site's depth in a hybrid may be a gain of the film's that r²SCAN lacks. The remaining tests were of defects at single sites in such films. Forms in five compositions were relaxed again in cells eight times as large, in r²SCAN at the lower cutoff and with no new search. Some bare vacancies then gave their electrons to the band, and fell by 0.4 to 1.5 eV (30% of r²SCAN's gap or more), so the small cell can hold forms that a film wouldn't. They were all three neutral ones whose filled level lay within 0.3 eV of the conduction edge, three of 13 from there to 0.7, and seven of nine at +1 within 0.6, but none of 13 deeper forms. With electrons kept at the defect, 39 levels moved by 0.05 eV (root mean square; 4% of that gap), and 81 formation energies by 0.06, but 20 others, in which more than five atoms move over 0.5 Å, by 0.18 (15%). At the same structures, 16 r²SCAN levels differed in VASP by 0.04 eV, and 40 formation energies by 0.07 (root mean squares; 3 and 5% of the gap). From each method's conduction edge, 29 levels lay on average 0.57 eV higher in r²SCAN than in the RPA with G₀W₀'s edge, and 0.40 higher in HSE06 (19 and 14% of G₀W₀'s gap). DD-PBE0's and HISS's differed from the RPA's by 2 and 5% of it (root mean squares), though their gaps are 17% wider.", "lab_check": "We found no measured thermodynamic level or formation energy of this defect in an amorphous film, so those and their trends with composition are unchecked. In crystalline ZnO, each method makes the vacancy deep, with no stable +1 charge, as is observed. Its filled level's depth there was 32% (1.0 eV) less than its absorption peak's energy in HSE06, which misses our bar of 0.8 eV, and 9 to 11% less in DD-PBE0 and HISS. With no bar set, 53 neutral vacancies' filled levels in amorphous InGaZnO₄ were compared with the mean optical depths of states in two sorts of transistor, which were put down to vacancies only by comparison with DFT. On average HSE06's were 17 and 31% too shallow, DD-PBE0's 36 and 13% too deep, and HISS's within 15%. HSE06's gap of amorphous InGaZnO₄ is 21% under measured ones, and DD-PBE0's and HISS's are 8 to 9% over.", "cell": {"name": "cell 1", "atoms": "In30 Ga6 Zn36 O90", "side_Å": 12.66, "film's_density_g/cm³": 6.14, "defects_per_cm³": "5e+20"}, "table_in_r²SCAN": {"columns": "the O that was taken out and its metals; after a plain relaxation, the O whose place is vacant, the furthest move of an atom in Å and the energy; and the energy of the lowest minimum that was found with the first O's place vacant. Energies are in eV, over the table's lowest.", "rows": ["72 In2Zn2 91 2.3 0.32 0.63", "73 In4Zn 73 0.5 1.53 1.13", "74 In3Zn 74 0.7 0.98 0.98", "75 In2GaZn 75 0.7 1.12 1.12", "76 In2Ga 76 0.6 0.77 0.77", "77 In2Zn2 77 0.7 2.14 2.14", "78 In2Zn2 78 1.1 0.88 0.87", "79 In2Zn2 79 1.3 1.03 0.91", "80 In3Zn 80 0.5 1.86 1.86", "81 In3Ga 128 1.5 1.25 1.23", "82 InZn3 82 0.7 1.03 0.60", "83 InZn2 83 1.0 1.41 1.41", "84 Zn4 84 1.3 1.27 1.26", "85 In2Zn2 85 0.9 2.01 1.59", "86 GaZn2 86 0.8 1.50 1.25", "87 In2Ga 117 1.6 1.29 1.33", "88 In2Zn2 88 1.2 0.87 0.87", "89 In3Zn 107 1.7 1.38 2.19", "90 In2Zn 90 1.0 1.62 1.62", "91 In3Zn 91 0.6 0.32 0.16", "92 In2Zn2 92 0.7 1.45 1.44", "93 InZn2 93 0.9 2.24 1.98", "94 In2Zn2 94 0.7 1.20 0.93", "95 In3Zn 95 0.9 0.73 0.58", "96 In3Zn 96 0.7 1.81 1.65", "97 InZn3 97 1.1 0.51 0.41", "98 In2Zn2 98 0.7 2.01 2.01", "99 InZn3 99 1.4 1.37 0.84", "100 In2GaZn 100 0.8 1.15 1.09", "101 InZn3 101 0.8 1.40 1.26", "102 GaZn3 102 1.2 1.89 1.48", "103 In2Zn 103 0.5 1.38 0.82", "104 In2Zn 104 0.9 1.99 1.99", "105 InZn3 105 1.0 2.23 2.23", "106 In2Zn 106 1.1 1.31 1.31", "107 In3Ga 107 1.2 1.38 1.01", "108 In2Zn2 108 1.3 0.33 0.00", "109 In2Zn2 109 0.8 1.45 1.45", "110 InZn3 110 1.3 0.18 0.07", "111 GaZn3 111 1.2 3.55 3.55", "112 In2Zn2 112 0.6 1.14 1.14", "113 Zn4 113 1.0 1.49 1.39", "114 InGaZn2 114 0.9 2.51 2.51", "115 InZn3 91 3.0 0.27 none", "116 In2Zn 116 0.5 2.30 2.30", "117 In2Zn2 117 0.4 1.16 1.15", "118 InGaZn 118 0.8 2.22 2.22", "119 In3Zn 119 1.1 0.79 0.72", "120 In2GaZn 120 0.9 1.66 1.60", "121 InZn3 121 0.8 2.62 2.62", "122 In2GaZn 91 2.0 0.16 0.43", "123 In4 123 0.9 1.67 1.32", "124 InGaZn 124 1.1 1.26 1.26", "125 In4 125 1.1 0.74 0.26", "126 InZn3 82 1.9 0.96 none", "127 InZn3 95 1.8 0.97 1.18", "128 InGaZn2 128 0.6 2.41 1.25", "129 In3Zn 129 0.6 2.15 2.12", "130 InZn3 125 2.1 0.90 1.56", "131 InGaZn2 131 1.2 1.25 0.96", "132 In4 132 0.7 2.02 2.02", "133 Zn4 133 0.6 2.12 2.02", "134 GaZn3 134 0.7 2.24 1.75", "135 Zn4 135 0.6 1.17 0.92", "136 In3Zn 136 1.1 0.53 0.53", "137 InZn3 137 0.6 1.02 1.02", "138 InGaZn 138 1.1 1.89 1.75", "139 In4 139 0.6 1.14 1.14", "140 In2Zn2 140 1.4 1.12 0.80", "141 In3Zn 91 2.8 0.35 none", "142 In2Zn 142 0.7 1.10 1.10", "143 In3Zn 91 1.9 0.27 0.95", "144 In4 144 0.7 2.94 2.42", "145 In2Zn2 145 0.6 1.83 1.69", "146 In2Zn2 146 0.8 1.24 0.97", "147 InGaZn2 147 0.6 2.72 2.72", "148 In3Zn 148 1.1 1.06 0.84", "149 In2Zn2 149 0.6 1.24 1.06", "150 In3Zn 150 1.2 1.66 1.66", "151 In3Zn 151 0.8 0.63 0.61", "152 In3Zn 152 0.6 2.66 2.24", "153 InGaZn 151 1.6 0.88 1.22", "154 GaZn2 154 0.7 1.87 1.62", "155 In4 155 1.1 1.02 0.60", "156 In2Zn2 156 1.0 1.89 1.89", "157 GaZn3 157 0.6 3.36 3.36", "158 InZn3 158 0.9 1.29 1.00", "159 In2Ga 159 0.7 3.01 2.99", "160 InZn3 160 0.5 1.32 1.26", "161 InGa2Zn 124 1.9 1.26 2.84"], "after_a_plain_relaxation": {"mean_eV": 1.44, "standard_deviation_eV": 0.71, "mean_by_metals_eV": {"In2GaZn": "1.02 at 4 sites", "In3Zn": "1.14 at 15 sites", "InZn3": "1.15 at 14 sites", "In2Zn2": "1.29 at 18 sites", "Zn4": "1.51 at 4 sites", "InGaZn": "1.56 at 4 sites", "In4": "1.59 at 6 sites", "In2Zn": "1.62 at 6 sites", "In2Ga": "1.69 at 3 sites", "InGaZn2": "2.22 at 4 sites", "GaZn3": "2.76 at 4 sites"}}}, "cell's_gap_eV": {"r²SCAN": 1.02, "HSE06": 2.11, "DD-PBE0": 2.85, "HISS": 3.02, "HSE06, relaxed": 2.17}, "lowest_at_charge_+2": [{"site": "O 108 (In2Zn2)", "its_metals_in_the_perfect_film_(and_how_many_O_each_has)": "Zn at 1.92 Å (3 O), In at 2.08 Å (5 O), Zn at 2.09 Å (4 O), In at 2.25 Å (6 O)", "film's_change": {"furthest_move": "Zn by 1.47 Å", "move_over_0.5_Å": "7 Zn, 22 O and 1 In", "bonds_broken": "6 In–O and 8 Zn–O", "bonds_made": "3 In–O and 10 Zn–O"}, "atoms_within_3.5_Å_xyz": "Zn 0.35 -0.36 -1.74; O -0.82 0.36 1.62; O 0.77 -1.77 -0.42; In -0.32 -1.61 1.42; In -2.15 1.35 0.37; O -0.55 2.59 -0.36; O 1.58 1.03 -2.11; O -2.95 -0.58 -0.37; O -1.18 -0.45 -2.89; Zn 0.10 1.32 3.01; Zn 2.86 -1.60 -0.41; In 1.42 2.90 -1.14; Zn 2.92 1.05 1.59", "formation_energy_eV": {"r²SCAN": 1.35, "HSE06": 1.3, "DD-PBE0": 1.97, "HISS": 2.25, "HSE06, relaxed": 1.36}}, {"site": "O 110 (InZn3)", "its_metals_in_the_perfect_film_(and_how_many_O_each_has)": "Zn at 1.96 Å (4 O), Zn at 2.06 Å (5 O), Zn at 2.10 Å (5 O), In at 2.15 Å (6 O)", "film's_change": {"furthest_move": "Zn by 1.40 Å", "move_over_0.5_Å": "5 Zn, 6 O, 1 Ga and 1 In", "bonds_broken": "1 In–O, 1 Ga–O and 4 Zn–O", "bonds_made": "3 In–O and 7 Zn–O"}, "atoms_within_3.5_Å_xyz": "In 1.92 1.40 -0.22; Zn -2.36 0.68 -0.27; Zn -0.41 1.25 2.23; O -1.76 -0.20 -1.89; O -2.08 0.21 1.61; O 2.50 -0.46 -1.03; O 0.76 1.90 -1.90; O 0.77 2.45 1.23; Zn -0.11 0.46 -2.87; O 0.78 -0.13 2.81; Zn 1.34 -1.89 -1.81; O -1.99 -2.56 0.37; O 1.59 -2.90 0.12; Zn -0.19 -3.35 -0.12; Ga -2.27 -1.58 1.92; O -2.10 2.59 -0.52", "formation_energy_eV": {"r²SCAN": 1.41, "HSE06": 1.66, "DD-PBE0": 2.33, "HISS": 2.81, "HSE06, relaxed": 1.76}}, {"site": "O 110 (InZn3)", "its_metals_in_the_perfect_film_(and_how_many_O_each_has)": "Zn at 1.96 Å (4 O), Zn at 2.06 Å (5 O), Zn at 2.10 Å (5 O), In at 2.15 Å (6 O)", "film's_change": {"furthest_move": "Zn by 1.45 Å", "move_over_0.5_Å": "4 Zn, 6 O, 1 Ga and 1 In", "bonds_broken": "1 In–O, 1 Ga–O and 3 Zn–O", "bonds_made": "3 In–O and 6 Zn–O"}, "atoms_within_3.5_Å_xyz": "In 1.94 1.40 -0.22; Zn -2.33 0.67 -0.28; Zn -0.36 1.14 2.21; O -1.74 -0.22 -1.90; O -2.04 0.18 1.59; O 2.48 -0.47 -0.98; O 0.78 1.89 -1.90; O 0.81 2.38 1.30; O 0.84 -0.36 2.70; Zn -0.08 0.46 -2.86; Zn 1.36 -1.91 -1.78; O -1.99 -2.58 0.37; O 1.57 -2.88 0.18; O -2.07 2.58 -0.52; Ga -2.28 -1.60 1.91; Zn -0.18 -3.40 -0.13", "formation_energy_eV": {"r²SCAN": 1.44, "HSE06": 1.71, "DD-PBE0": 2.38, "HISS": 2.9, "HSE06, relaxed": 1.8}}], "lowest_at_charge_0,_from_210_starts": [{"site": "O 150 (In3Zn)", "trapped_electrons": {"of_the_highest_filled_level": "In with 3 O has 22% (and gains 0.75 e), Zn with 3 O has 15% (and gains 0.31 e)", "closest_of_those_metals": "In–Zn at 2.59 Å, against 2.97 in the perfect film"}, "film's_change": {"furthest_move": "O by 0.66 Å", "move_over_0.5_Å": "3 O and 1 In", "bonds_broken": "2 In–O", "bonds_made": "3 In–O and 2 Zn–O"}, "atoms_within_3.5_Å_xyz": "In 0.15 -0.32 1.65; Zn 1.86 -0.95 -0.19; In -2.30 -0.44 -0.59; O 0.07 1.85 1.77; O -0.91 -0.37 -2.48; In 0.05 2.77 -0.22; O -2.09 1.60 -1.05; O -1.65 -2.34 0.29; O 2.05 2.01 -0.50; O 1.02 -2.59 -0.98; Ga 0.18 -1.86 -2.45; O -1.56 -0.72 2.86", "formation_energy_eV": {"r²SCAN": 2.67, "HSE06": 2.48, "DD-PBE0": 2.5, "HISS": 2.88, "HSE06, relaxed": 2.49}}, {"site": "O 97 (InZn3)", "trapped_electrons": {"of_the_highest_filled_level": "In with 4 O has 21% (and gains 0.75 e), Zn with 3 O has 18% (and gains 0.39 e)", "closest_of_those_metals": "In–Zn at 2.51 Å, against 3.31 in the perfect film"}, "film's_change": {"furthest_move": "In by 1.05 Å", "move_over_0.5_Å": "1 In and 1 O", "bonds_broken": "2 In–O and 1 Zn–O", "bonds_made": "1 Zn–O"}, "atoms_within_3.5_Å_xyz": "In -0.43 1.14 0.28; Zn 1.04 -0.19 1.82; Zn -1.41 -0.70 -1.67; O -2.28 0.85 -0.81; O 1.33 1.87 -1.22; Zn 1.74 0.14 -1.96; O 0.29 -0.97 -2.59; O 2.23 -1.45 -0.81; O -1.99 1.42 1.90; O 0.39 2.93 1.22; Zn 2.69 1.94 0.26; O 1.37 -1.94 2.39; O 2.54 1.11 2.00", "formation_energy_eV": {"r²SCAN": 2.94, "HSE06": 2.66, "DD-PBE0": 2.69, "HISS": 2.94, "HSE06, relaxed": 2.68}}], "level_(+2/0)_from_the_conduction_edge_eV": {"r²SCAN": 0.66, "HSE06": 0.59, "DD-PBE0": 0.27, "HISS": 0.31, "HSE06, relaxed": 0.57}, "methods_agree_on_its_sign": true, "notes": ["The defect was undone at 37 minima of charge +2, and the film gained under 0.05 eV at each."], "run_times": ["rough r²SCAN relaxations of a search, in our DFT code, 86 runs (161 to 162 atoms): 39 to 1,271 s each on 8 vCPUs (AMD EPYC, Intel Xeon).", "relaxations with a learned potential, and not DFT, 2 runs (161 atoms): 59 to 76 s each on one shared H100.", "anneals by molecular dynamics, and relaxations with a learned potential, and not DFT, 2 runs (161 atoms): 357 to 358 s each on one shared H100.", "r²SCAN single points at the search's sites, with the search for lower states, in our DFT code, 7 runs (161 atoms): 14 to 125 s each on one H200.", "rough r²SCAN relaxations of a search, in our DFT code, 27 runs (161 atoms): 17 to 61 s each on one H200.", "r²SCAN relaxation and single point, in our DFT code, 8 runs (161 atoms): 13 to 22 s each on one H200.", "single points in HSE06, DD-PBE0, HISS, with the search for lower states, in our DFT code, 15 runs (161 to 162 atoms): 34 to 53 s each on one H200.", "HSE06 relaxation and single point, in our DFT code, 9 runs (161 to 162 atoms): 21 to 29 s each on one H200.", "r²SCAN relaxation and single point, in our DFT code (162 atoms): 11 s on one H100.", "single points in r²SCAN, HSE06, DD-PBE0, HISS, with the search for lower states, in our DFT code (162 atoms): 117 s on one H200.", "single points in HSE06, with the search for lower states, in our DFT code (162 atoms): 35 s on one H200.", "the whole cell's rough r²SCAN force constants, by finite differences, in our DFT code, 13 runs (161 atoms): 106 to 176 s each on one H200.", "r²SCAN saddle search and single point, in our DFT code, 6 runs (161 atoms): 18 to 28 s each on one H200.", "HSE06 saddle search and single point, in our DFT code, 6 runs (161 atoms): 26 to 32 s each on one H200.", "the molecule O₂ in each method, in our DFT code (2 atoms): 66 s on one H200."]}